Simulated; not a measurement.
{"material": "amorphous La₀.₆Al₀.₄O₁.₀₉N₀.₂₇ on GaN", "family": "amorphous insulators on GaN and silicon carbide", "design": {"channel": "GaN", "host": "La", "guest": "Al", "share": 0.4, "nitrogen": 0.2}, "what": "one cell of amorphous La₀.₆Al₀.₄O₁.₀₉N₀.₂₇", "formula": "Al18La26N12O48", "method": "Quenched from the melt with the learned potential PET-MAD, which also gave the vibrations, and relaxed with its cell in r²SCAN (our DFT code). The gap with vibrations is from one snapshot, so its difference from the gap at rest is noisy. A gap is at Γ. It passes over one filled level for every 20 anions, and up to as many empty ones that are spread over fewer than ten atoms. The optical permittivity is from r²SCAN in VASP.", "check_against_measurements": {"summary": "Barriers for holes were compared with 18 photoemission values from three groups, mostly of simple oxides on GaN. A change of insulator within one group's values was 0.63 eV off, against 1.03 eV for predicting no change, but among the metal oxides alone it was hardly better than predicting no change. Barriers for electrons failed the same check (1.6 eV off, no better than no change), and oxynitrides, the interface's own dipole and the other properties are unchecked.", "properties": {"barrier for holes": {"bar": "missed, with an error in a change of 0.63 eV, where 0.5 was allowed and predicting no change gives 1.03", "least_change_taken_as_resolved": "0.65 eV"}}, "failed": {"barrier for electrons": "an error in a change of 1.63 eV, against a bar of 0.50 and 1.60 for predicting no change"}}, "known_limit": "Against 12 measured cases on GaN and SiC, ten of this method's conduction edges were within about 0.8 eV, as often high as low. MgO's was about 3 eV too low, and that of an oxide of Al and Ti 1.5 eV too high. So a change in the barrier for electrons between insulators was no better than predicting none.", "caveats": ["By our own rule, a cell is partly crystallised if its cations' strongest Bragg peak is over half a perfect crystal's. Glassy ones have 0.15 to 0.4 of it, and some lie between.", "The hybrid's gaps of these glasses can miss those of real films by about 2 eV either way. Silica's is 9.9 eV against a measured 8.9 (Afanas'ev and Stesmans, 2000), and MgO's barriers on GaN are 2.3 eV for holes and 0.1 for electrons, against a measured 1.2 and 2.8 (Supardan and colleagues, 2019)."], "quench_ps": 13.8, "partly_crystallised": false, "density_g_cm3": 4.959, "optical_permittivity_zz": 3.911, "gap_ev": {"r2scan": 2.566, "hse06": 3.348, "dielectric_dependent_pbe0": 4.114, "dielectric_dependent_pbe0_with_vibrations": 4.2}, "cations": {"Al": {"anions_around": 4.0, "median_bond_angstrom": 1.796}, "La": {"anions_around": 6.154, "median_bond_angstrom": 2.493}}, "largest_force_left_ev_angstrom": 0.021, "structure_from_learned_potential": {"lattice_angstrom": [[11.871, 0.0, 0.0], [0.0, 11.871, 0.0], [0.0, 0.0, 11.871]], "sites_fractional": [["Al", 0.5765, 0.3205, 0.3318], ["Al", 0.2019, 0.2678, 0.3949], ["O", 0.6733, 0.9594, 0.9971], ["La", 0.1772, 0.9121, 0.7956], ["O", 0.5398, 0.3305, 0.6964], ["O", 0.3774, 0.917, 0.7199], ["N", 0.554, 0.2314, 0.4694], ["La", 0.7539, 0.2478, 0.0286], ["O", 0.14, 0.2197, 0.267], ["La", 0.3111, 0.311, 0.1778], ["Al", 0.8696, 0.3308, 0.328], ["O", 0.0622, 0.7083, 0.4139], ["La", 0.4109, 0.5938, 0.2627], ["La", 0.9774, 0.1496, 0.8303], ["Al", 0.5536, 0.4608, 0.113], ["Al", 0.2292, 0.4687, 0.7416], ["O", 0.9208, 0.9424, 0.1298], ["O", 0.5924, 0.6452, 0.3882], ["O", 0.2527, 0.8678, 0.3572], ["N", 0.9157, 0.345, 0.184], ["O", 0.4674, 0.8571, 0.152], ["Al", 0.1526, 0.315, 0.9321], ["La", 0.056, 0.6751, 0.6418], ["O", 0.3145, 0.055, 0.1143], ["La", 0.9822, 0.0902, 0.5308], ["O", 0.0193, 0.801, 0.7731], ["N", 0.3574, 0.159, 0.6542], ["La", 0.4438, 0.2816, 0.8708], ["La", 0.0063, 0.4031, 0.6058], ["O", 0.2753, 0.2431, 0.9841], ["O", 0.1169, 0.082, 0.6882], ["O", 0.1918, 0.5045, 0.5959], ["O", 0.9171, 0.2465, 0.6536], ["O", 0.7216, 0.3574, 0.3503], ["La", 0.3538, 0.9369, 0.5147], ["O", 0.3861, 0.6834, 0.939], ["La", 0.715, 0.2302, 0.6636], ["La", 0.5855, 0.754, 0.0134], ["O", 0.3283, 0.1893, 0.3783], ["O", 0.858, 0.6314, 0.3052], ["N", 0.1754, 0.3213, 0.7729], ["N", 0.5765, 0.6128, 0.1405], ["La", 0.0749, 0.5505, 0.2924], ["La", 0.9949, 0.1498, 0.1788], ["O", 0.7729, 0.1861, 0.8412], ["O", 0.6863, 0.418, 0.0625], ["O", 0.7522, 0.9064, 0.3843], ["La", 0.7907, 0.5755, 0.1242], ["La", 0.7397, 0.6202, 0.7771], ["O", 0.1422, 0.2421, 0.5296], ["O", 0.3733, 0.5981, 0.4588], ["O", 0.6375, 0.7952, 0.7869], ["La", 0.9021, 0.8237, 0.3035], ["Al", 0.4426, 0.5481, 0.9107], ["O", 0.9346, 0.4262, 0.4225], ["Al", 0.427, 0.055, 0.7486], ["La", 0.4646, 0.7358, 0.739], ["O", 0.8949, 0.9782, 0.8692], ["N", 0.5721, 0.5806, 0.6259], ["O", 0.5615, 0.2152, 0.0023], ["Al", 0.4649, 0.1424, 0.3754], ["O", 0.4771, 0.7909, 0.5391], ["N", 0.8777, 0.5648, 0.6269], ["Al", 0.1325, 0.837, 0.4371], ["O", 0.73, 0.824, 0.1695], ["O", 0.5805, 0.586, 0.8769], ["O", 0.2317, 0.648, 0.1905], ["O", 0.0281, 0.941, 0.4075], ["O", 0.8976, 0.185, 0.3649], ["Al", 0.291, 0.478, 0.4864], ["La", 0.7672, 0.5484, 0.4598], ["Al", 0.0096, 0.4015, 0.0755], ["La", 0.1888, 0.6201, 0.9892], ["O", 0.7978, 0.6854, 0.9576], ["N", 0.2268, 0.4203, 0.3583], ["O", 0.391, 0.3958, 0.5609], ["La", 0.7161, 0.975, 0.8023], ["N", 0.484, 0.4073, 0.2446], ["O", 0.1348, 0.5692, 0.8], ["O", 0.7852, 0.0741, 0.5724], ["O", 0.3871, 0.0705, 0.8925], ["O", 0.1645, 0.4134, 0.0542], ["Al", 0.5054, 0.6485, 0.5063], ["Al", 0.4793, 0.4662, 0.6674], ["Al", 0.2689, 0.095, 0.9804], ["La", 0.5902, 0.8249, 0.314], ["N", 0.3776, 0.4922, 0.7823], ["O", 0.4998, 0.9992, 0.3852], ["O", 0.7499, 0.0909, 0.1705], ["O", 0.1403, 0.0552, 0.9271], ["N", 0.1524, 0.8099, 0.9937], ["O", 0.4373, 0.4407, 0.0145], ["Al", 0.453, 0.2607, 0.5832], ["Al", 0.2075, 0.2032, 0.6669], ["N", 0.0058, 0.2773, 0.9782], ["O", 0.5449, 0.1845, 0.2553], ["Al", 0.7722, 0.9561, 0.1111], ["La", 0.7153, 0.0951, 0.3842], ["La", 0.5166, 0.0566, 0.0982], ["La", 0.9572, 0.8197, 0.9618], ["O", 0.9953, 0.5537, 0.0865], ["La", 0.2646, 0.8592, 0.1554], ["O", 0.5703, 0.0896, 0.7397], ["O", 0.179, 0.8407, 0.5797]]}, "structure_after_r2scan": {"lattice_angstrom": [[11.693, -0.143, -0.039], [-0.143, 12.308, 0.239], [-0.039, 0.239, 11.717]], "sites_fractional": [["Al", 0.577, 0.3176, 0.3296], ["Al", 0.2012, 0.2752, 0.3945], ["O", 0.684, 0.9555, 0.9868], ["La", 0.1574, 0.9155, 0.7921], ["O", 0.5508, 0.3363, 0.6932], ["O", 0.3735, 0.9234, 0.725], ["N", 0.5558, 0.2287, 0.4696], ["La", 0.7556, 0.2498, 0.0324], ["O", 0.1399, 0.2273, 0.266], ["La", 0.3205, 0.3128, 0.1773], ["Al", 0.8685, 0.3283, 0.3273], ["O", 0.0564, 0.7212, 0.4161], ["La", 0.4217, 0.5897, 0.2567], ["La", 0.9828, 0.1532, 0.8336], ["Al", 0.5575, 0.4584, 0.1057], ["Al", 0.2317, 0.4631, 0.7405], ["O", 0.9169, 0.9541, 0.1305], ["O", 0.5908, 0.6579, 0.3838], ["O", 0.2471, 0.8765, 0.3629], ["N", 0.9045, 0.3335, 0.178], ["O", 0.4672, 0.8497, 0.1496], ["Al", 0.1563, 0.3126, 0.936], ["La", 0.0581, 0.6681, 0.645], ["O", 0.315, 0.045, 0.1187], ["La", 0.981, 0.0921, 0.5344], ["O", 0.0157, 0.7735, 0.783], ["N", 0.362, 0.1706, 0.6653], ["La", 0.4375, 0.2841, 0.8656], ["La", 0.0068, 0.4005, 0.6012], ["O", 0.2748, 0.2357, 0.9906], ["O", 0.1206, 0.0868, 0.6873], ["O", 0.194, 0.4996, 0.5923], ["O", 0.9172, 0.2458, 0.6523], ["O", 0.7218, 0.3598, 0.3497], ["La", 0.3511, 0.9376, 0.519], ["O", 0.376, 0.6725, 0.9288], ["La", 0.7157, 0.2263, 0.6679], ["La", 0.5957, 0.7531, 0.0161], ["O", 0.3245, 0.1942, 0.3849], ["O", 0.8607, 0.6337, 0.3007], ["N", 0.177, 0.3181, 0.7752], ["N", 0.5863, 0.6039, 0.1315], ["La", 0.0813, 0.5625, 0.2991], ["La", 0.9953, 0.148, 0.1836], ["O", 0.781, 0.1779, 0.8481], ["O", 0.687, 0.4159, 0.0495], ["O", 0.7459, 0.9098, 0.3945], ["La", 0.7988, 0.5601, 0.124], ["La", 0.7422, 0.628, 0.772], ["O", 0.1414, 0.2485, 0.5311], ["O", 0.3741, 0.5976, 0.4552], ["O", 0.6426, 0.7989, 0.7797], ["La", 0.8913, 0.8258, 0.3096], ["Al", 0.4404, 0.5459, 0.9063], ["O", 0.9366, 0.4247, 0.4153], ["Al", 0.427, 0.0577, 0.7532], ["La", 0.4646, 0.738, 0.7412], ["O", 0.9209, 0.9721, 0.8284], ["N", 0.5776, 0.5852, 0.6231], ["O", 0.5594, 0.2164, 0.9984], ["Al", 0.4598, 0.146, 0.3765], ["O", 0.47, 0.7895, 0.5344], ["N", 0.876, 0.5602, 0.622], ["Al", 0.1229, 0.8474, 0.4416], ["O", 0.7235, 0.8328, 0.1771], ["O", 0.5769, 0.5973, 0.8712], ["O", 0.2369, 0.6493, 0.1921], ["O", 0.019, 0.9471, 0.4091], ["O", 0.8927, 0.1876, 0.3704], ["Al", 0.295, 0.4764, 0.4833], ["La", 0.7641, 0.544, 0.4536], ["Al", 0.0176, 0.391, 0.0844], ["La", 0.1781, 0.6217, 0.988], ["O", 0.8012, 0.6845, 0.9659], ["N", 0.2287, 0.4224, 0.3551], ["O", 0.3995, 0.3974, 0.5552], ["La", 0.7254, 0.9734, 0.7864], ["N", 0.4893, 0.4092, 0.2429], ["O", 0.1393, 0.5573, 0.799], ["O", 0.7846, 0.0713, 0.5819], ["O", 0.3903, 0.0729, 0.8989], ["O", 0.1718, 0.4125, 0.046], ["Al", 0.5046, 0.653, 0.505], ["Al", 0.487, 0.4675, 0.6634], ["Al", 0.2683, 0.0923, 0.9848], ["La", 0.5791, 0.8371, 0.3218], ["N", 0.383, 0.4845, 0.7775], ["O", 0.4957, 0.0076, 0.388], ["O", 0.7292, 0.0835, 0.1729], ["O", 0.1396, 0.0501, 0.93], ["N", 0.138, 0.8055, 0.0058], ["O", 0.4378, 0.4379, 0.0111], ["Al", 0.4571, 0.2657, 0.5819], ["Al", 0.2097, 0.2079, 0.6682], ["N", 0.0112, 0.2697, 0.9898], ["O", 0.533, 0.1919, 0.251], ["Al", 0.7668, 0.9603, 0.1131], ["La", 0.7096, 0.092, 0.3912], ["La", 0.5163, 0.0572, 0.0906], ["La", 0.9473, 0.8283, 0.9657], ["O", 0.006, 0.5367, 0.1041], ["La", 0.2618, 0.854, 0.1593], ["O", 0.5738, 0.0847, 0.7362], ["O", 0.168, 0.8487, 0.5869]]}, "run_times": ["r²SCAN and HSE06 on the channel's crystal in our DFT code (4 atoms): 11 s on 16 vCPUs (Intel Xeon).", "melt, quench and vibrations of the glass with PET-MAD, 6 runs (104 atoms): 927 to 2,038 s each on 4 vCPUs (AMD EPYC, Intel Xeon).", "r²SCAN relaxation of the glass in our DFT code, 6 runs (104 atoms): 175 to 790 s each on 16 vCPUs (AMD EPYC, Intel Xeon).", "levels of the glass in our DFT code, once with HSE06 and twice with dielectric-dependent PBE0, 6 runs (104 atoms): 253 to 510 s each on 16 vCPUs (AMD EPYC, Intel Xeon).", "melt and quench of the insulator on the channel with PET-MAD, 10 runs (285 atoms): 691 to 1,553 s each on 16 vCPUs (AMD EPYC, Intel Xeon).", "r²SCAN relaxation of the stack in our DFT code, 10 runs (375 atoms): 500 to 1,918 s each on 16 vCPUs (AMD EPYC, Intel Xeon)."]}